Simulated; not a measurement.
{"formula": "Ni7GeP2", "space_group": "I4/mmm", "property": "orbital make-up of the electronic states", "method": {"name": "r²SCAN, with Löwdin's projections of the states", "program": "our DFT code", "known_error": "In our tests on 61 crystals, our DFT code and VASP agreed within 0.05 eV on a centre and 1 point on a share nine times in ten, but another choice of orbitals often changes a share by 10 to 60% of itself, and typically moves a centre by 0.1 eV, or by 0.3 for an early metal's d and 0.7 for a metal's p."}, "notes": ["Our DFT code projects the states on free atoms' orbitals, made orthogonal by Löwdin's method, and our own script averages over energy, so counts and shares are approximate.", "A shell's centre is the mean energy of the middle 80% of its filled states, over all its element's atoms, and its marks are the means around their 10% and 90% points. Its count includes its share of the bonds, so a formally empty shell has one too.", "Energies are from the Fermi level, and states are counted down to −12 eV, or −17 for Ge 4s, Ge 4p and P 3p. A shell may have gaps between its marks, so its centre is a mean and needn't be a level. Weight in a distant band can pull a mark far out, and the centre too.", "Densities of states are of both spins, and are converged to about 5%, except beside narrow peaks and in dips. Those at the Fermi level are averaged over about 0.1 eV, so beside a steep edge they take in its tail.", "The rest of the states lies in shells that aren't named, such as most elements' outer s, or in no orbital, as between the atoms. Most metals' empty p shells aren't projected on, so their neighbours' counts and shares take in part of that weight."], "caution": "The crystal's structure or ground state is in some doubt; see the notes after the results.", "structure": {"cell": {"a": 3.622, "c": 17.4}, "sites": [["Ni", "2a", 0, 0, 0], ["Ni", "4d", 0, 0.5, 0.25], ["Ni", "8g", 0, 0.5, 0.1001], ["Ge", "2b", 0, 0, 0.5], ["P", "4e", 0, 0, 0.1724]], "relaxed_in": "r²SCAN", "starting_structure": "a calculated one from the Alexandria database"}, "values": {"filled_shells": {"Ni 3d": {"electrons_per_atom": 8.9, "centre_eV": -2.4, "lower_mark_eV": -4.5, "upper_mark_eV": -1.0}, "Ge 4s": {"electrons_per_atom": 1.5, "centre_eV": -10.16, "lower_mark_eV": -11.4, "upper_mark_eV": -4.9}, "Ge 4p": {"electrons_per_atom": 3.2, "centre_eV": -4.87, "lower_mark_eV": -7.3, "upper_mark_eV": -2.1}, "P 3p": {"electrons_per_atom": 3.9, "centre_eV": -5.91, "lower_mark_eV": -7.5, "upper_mark_eV": -2.4}}, "states_at_the_fermi_level_per_eV_per_atom": 0.54, "mean_states_per_eV_per_atom_in_ranges_from_the_fermi_level": {"−1.5 to 0 eV": 1.06, "−0.3 to 0 eV": 0.5, "0 to 0.3 eV": 0.59, "0 to 1.5 eV": 0.47}, "shares_at_the_fermi_level_percent": {"Ni 3d": 74, "P 3p": 12, "Ge 4p": 5, "Ge 4s": 1, "the rest": 7}, "states_at_the_fermi_level_per_eV_per_atom_of_its_element": {"Ni 3d": 0.57, "Ge 4s": 0.049, "Ge 4p": 0.28, "P 3p": 0.33}}, "ground_state": {"method": "r²SCAN", "program": "our DFT code", "energy_above_hull_meV_per_atom": 2, "magnetic_order": "ferromagnetic", "kind_of_order_is_decided_in_this_method": false}, "notes_on_the_results": {"notes": ["Within 1.5 eV of the Fermi level the density of states, per eV and atom and averaged over about 0.1 eV, is highest (2.56) at −1.45 eV. It stays above half of that from −2.63 to −1.12 eV, which reaches beyond those 1.5 eV. Within 1.5 eV of the Fermi level it is lowest (0.35) at the upper end of that range.", "The remaining notes are on the crystal's structure and ground state.", "The magnetic order is undecided, since the lowest states are too close to rank with confidence. DFT often gives a metal weak moments that the real one lacks, so this one's may not be real."]}, "run_times": {"this_property": ["Our DFT code, r²SCAN single point with density of states (10 atoms, 10×10×10 k-mesh, 19×19×19 k-mesh for the density of states, spin-polarised): 85 s on 16 vCPUs (AMD EPYC)."]}}